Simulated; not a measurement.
{"material": "amorphous LaAlO₃", "defect": "Si in place of Al", "method": "These results are calculated by density functional theory, in the hybrid HSE06 unless a key names another functional. The film is modelled by 6 periodic cells, with no surface, which were chosen from 8 for a low energy and a wide gap. First the learned potential PET-MAD-S 1.6 quenched them from the melt at about 60 K/ps, with springs to keep hot anions from pairing. r²SCAN then aged each by keeping whichever of over 100 local disturbances lowered it, and r²SCAN+rVV10 relaxed it to zero stress. Plain r²SCAN then relaxed its atoms once more. Each site is a random Al atom of a cell. The film only relaxes about the defect, and isn't melted or annealed with it, so an impurity that was there during growth may be bonded otherwise. Our plane-wave PAW DFT code relaxed each charge at fixed volume and spin, first in r²SCAN (500 eV) from distorted starts and from the neighbouring charges' structures, and then in HSE06 (450 eV) from the best of those, at the k-point (¼, ¼, ¼), with Γ too for the band edges. Spin–orbit coupling and zero-point motion are left out. Charged cells have Kumagai and Oba's correction, and vertical levels that of Gake et al., both in our own code, with the film's dielectric constants from perturbation theory in r²SCAN, at Γ in one to three of its cells.", "known_error": "In our tests, mostly on vacancies, H and main-group guests in oxides and nitrides, a site's thermodynamic level in HSE06 moved by 0.05 eV in VASP at the same structures (root mean square), by 0.2 in a cell four times as large, and by 0.2 with 60% more starts, which moved a mean of six sites by 0.1. Most hardly moved, and a few by 1 eV or more. Those starts moved HSE06's vertical levels by 0.4 eV, and formation energies in both HSE06 and r²SCAN by 0.2, apart from two sites in Si₃N₄. Where we compared them, HSE06's gaps of such cells lay from about 1.5 eV under measured ones (SiO₂ and AlN) to about 1 over (Nb₂O₅), so whether a level near an edge is in a real film's gap isn't settled.", "check_against_measurements": "In HSE06, eleven vertical levels in amorphous oxides were 0.9 eV from measured absorption, photoemission and detrapping energies (root mean square), which misses our bar of 0.6, though an absorption also has the attraction that these leave out. The error in a change was 1.2 eV, against 2.1 for predicting none. HSE06's thermodynamic levels in two silicate glasses failed against redox potentials in melts: under 80% of pairs were in order, and changes were worse than predicting none. A melt compensates each charge and these cells don't, and the errors follow the defect's charge, by about 1 eV for each unit.", "definitions": "A level is the Fermi level at which two relaxed charges are equal in energy, whatever barrier lies between them. A vertical level keeps the atoms of its first charge, and has no attraction between electron and hole. Each method's edges are its own highest filled and lowest empty levels of the same cell with nothing added. They can be tail states, and they and the film's own traps can lie on the miscoordinated atoms that a fast quench leaves. U is the level at which a charge gains an electron less that at which it loses one. It is given only at sites where every carrier is on or beside the defect, and the spin on the Si changes in both steps with no bond between anions made or broken, so its mean needn't be the difference of the mean levels. A carrier counts as spread if under about half of it lies in a sphere of 15 atoms' volume. So small a cell can't hold a shallow, hydrogen-like state. A state with no unpaired electron is spin-restricted. Each method has its own state of each charge, which is the lowest that it found, except that one with a spread carrier has to be 0.7 eV lower to count, and one with a carrier trapped elsewhere 0.5 eV. Charges that weren't tried can be lower, as the film itself can trap further carriers. A bond is any contact within 0.45 Å of the covalent radii's sum that no third atom bridges at over 80°. Formation energies have the Fermi level at the method's own valence edge, and exchange atoms with Si and fcc Al. They leave out what the glass itself gained, where undoing the defect shows a gain. If the Si held all the change, its formal valence would be the charge plus 3.", "charges_tried": ["+1", "0", "−1"], "sites": 6, "levels": [{"charges": "+1/0", "above_valence_edge_in_hse06_ev": {"mean": 4.74, "standard_deviation": 0.19, "sites": 6}, "below_conduction_edge_in_hse06_ev": {"mean": 0.53, "standard_deviation": 0.15, "sites": 6}, "above_valence_edge_by_site_in_hse06_ev": [4.47, 4.8, 5.04, 4.84, 4.66, 4.64], "above_valence_edge_in_r2scan_ev": {"mean": 3.96, "standard_deviation": 0.31, "sites": 6}, "notes_on_hse06": ["At all 6 sites a carrier lies mainly on the film's atoms beyond the defect's first neighbours at charge 0, in a trap that the film has anyway or that the defect made."]}, {"charges": "0/−1", "above_valence_edge_in_hse06_ev": {"mean": 4.46, "standard_deviation": 0.51, "sites": 6}, "below_conduction_edge_in_hse06_ev": {"mean": 0.81, "standard_deviation": 0.54, "sites": 6}, "above_valence_edge_by_site_in_hse06_ev": [4.16, 3.96, 4.37, 4.56, 5.42, 4.27], "above_valence_edge_in_r2scan_ev": {"mean": 3.55, "standard_deviation": 0.54, "sites": 6}, "notes_on_hse06": ["At all 6 sites a carrier lies mainly on the film's atoms beyond the defect's first neighbours at charge 0, in a trap that the film has anyway or that the defect made.", "At 1 of the 6 sites it lies above the conduction edge, so charge −1 is at best metastable."]}, {"charges": "+1/−1", "above_valence_edge_in_hse06_ev": {"mean": 4.6, "standard_deviation": 0.27, "sites": 6}, "below_conduction_edge_in_hse06_ev": {"mean": 0.67, "standard_deviation": 0.28, "sites": 6}, "above_valence_edge_by_site_in_hse06_ev": [4.32, 4.38, 4.7, 4.7, 5.04, 4.45], "above_valence_edge_in_r2scan_ev": {"mean": 3.76, "standard_deviation": 0.26, "sites": 6}}], "vertical_levels": [{"from_charge": "−1", "to_charge": "0", "above_valence_edge_in_hse06_ev": {"mean": 1.59, "standard_deviation": 0.39, "sites": 6}, "below_conduction_edge_in_hse06_ev": {"mean": 3.68, "standard_deviation": 0.38, "sites": 6}, "above_valence_edge_by_site_in_hse06_ev": [1.27, 1.29, 2.07, 1.56, 2.05, 1.27]}], "states_in_hse06": [{"charge": "+1", "sites_where_it_is_the_lowest_of_the_charges_tried_somewhere_in_the_gap": 6, "sites_by_unpaired_electrons": {"0": 6}, "bonds_of_the_added_Si": {"O": {"mean_number": 4.0, "mean_length_angstrom": 1.63}}, "formation_energy_in_r2scan_ev": {"mean": -1.96, "standard_deviation": 0.23, "sites": 6}}, {"charge": "0", "sites_by_where_its_carriers_lie": {"some trapped elsewhere in the film": 6}, "sites_where_it_is_the_lowest_of_the_charges_tried_somewhere_in_the_gap": 1, "sites_by_unpaired_electrons": {"1": 6}, "sites_by_element_with_most_spin": {"La": 6}, "spin_on_the_added_Si_where_the_state_has_unpaired_electrons": {"mean": 0.0, "standard_deviation": 0.0, "sites": 6}, "bonds_of_the_added_Si": {"O": {"mean_number": 4.0, "mean_length_angstrom": 1.63}}, "formation_energy_in_r2scan_ev": {"mean": 2.0, "standard_deviation": 0.32, "sites": 6}}, {"charge": "−1", "sites_by_where_its_carriers_lie": {"on or beside the defect": 6}, "sites_where_it_is_the_lowest_of_the_charges_tried_somewhere_in_the_gap": 5, "sites_by_unpaired_electrons": {"0": 6}, "bonds_of_the_added_Si": {"O": {"mean_number": 3.0, "mean_length_angstrom": 1.69}, "La": {"mean_number": 0.7, "mean_length_angstrom": 3.2}, "Al": {"mean_number": 0.2, "mean_length_angstrom": 2.64}}, "formation_energy_in_r2scan_ev": {"mean": 5.55, "standard_deviation": 0.56, "sites": 6}}], "film": {"cells": 6, "atoms_in_a_cell": {"Al": 21, "La": 21, "O": 63}, "atoms_of_all_its_cells_by_number_of_bonds_in_r2scan": {"Al": {"4": 109, "5": 17}, "La": {"5": 3, "6": 33, "7": 62, "8": 23, "9": 5}, "O": {"3": 127, "4": 239, "5": 12}}, "density_in_r2scan_rvv10_g_per_cm3": 4.96, "static_dielectric_constant_in_r2scan": 16.1, "electronic_dielectric_constant_in_r2scan": 3.51, "gap_in_hse06_ev": 5.27, "gap_in_r2scan_ev": 4.18, "cells_found_to_trap_one_hole_stably_with_nothing_added_in_hse06": "6 of 6", "level_of_that_hole_above_valence_edge_in_hse06_ev": {"mean": 0.91, "standard_deviation": 0.12, "sites": 6}, "cells_found_to_trap_one_electron_stably_with_nothing_added_in_hse06": "6 of 6", "level_of_that_electron_above_valence_edge_in_hse06_ev": {"mean": 4.81, "standard_deviation": 0.15, "sites": 6}}, "run_times": ["a batch of r²SCAN relaxations in our DFT code, 78 runs (105 atoms): 17 to 1,526 s each on 16 vCPUs (AMD EPYC).", "a batch of r²SCAN single points in our DFT code, 6 runs (105 atoms): 11 to 14 s each on 16 vCPUs (AMD EPYC).", "a batch of HSE06 relaxations in our DFT code, 35 runs (105 atoms): 79 to 1,734 s each on 16 vCPUs (AMD EPYC).", "a batch of HSE06 single points in our DFT code, 12 runs (105 atoms): 31 to 259 s each on 16 vCPUs (AMD EPYC)."]}